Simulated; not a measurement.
{"formula": "SrNp(PO4)2", "space_group": "Cmce", "property": "refractive index and optical absorption", "method": {"name": "r²SCAN by independent particles, moved to HSE06's gap, without excitons, local fields, phonons or spin–orbit coupling", "program": "dft", "known_error": "We have no test on magnets, and in our tests on 54 other crystals with direct gaps over 1.2 eV, it missed the refractive index measured below the gap by 3% on average."}, "notes": ["Spin–orbit coupling, which is left out, splits a partly filled f shell, and may change the gap and this spectrum markedly.", "The onsets share the error of HSE06's gap. We have no test on such magnets, and in our tests on four magnetic dioxides of actinides HSE06 missed the measured gap by 0.3 eV on average.", "Coordinates of k are in the reciprocal axes of the conventional cell.", "The remaining notes are on the crystal's structure and ground state.", "A partly filled 5f shell has several states in r²SCAN, and a calculation can end in one that is up to 0.1 eV per atom above the lowest, with another gap and another ranking of the magnetic orders.", "The ground state's moments on neptunium are the spins alone, without the orbital moments that spin–orbit coupling brings. The real moments on neptunium, and their order, may be quite different, or they may vanish.", "r²SCAN puts the filled 5f levels of neptunium too high and the empty ones too low, so the real gap may be much wider than r²SCAN's, as it was by 1.5 to 2 eV in our tests of three dioxides.", "With spin–orbit coupling a gap in r²SCAN is usually too narrow, so it needn't be nearer the real one than the gap without.", "r²SCAN can choose the wrong magnetic order, or give one to a crystal that really has none."], "caution": "Some of these results are doubtful; see the notes after them.", "values": {"refractive_index_at_long_wavelengths": 1.75, "electronic_permittivity": 3.07, "refractive_index_at_589_nm": 1.78, "refractive_index_at_589_nm_by_polarisation": {"along a": 1.78, "along b": 1.75, "along c": 1.8}, "birefringence_at_long_wavelengths": 0.04, "birefringence_at_589_nm": 0.042, "abbe_number": 43, "onset_of_direct_absorption_at_1_per_μm_eV": 3.85, "onset_above_band_gap_eV": 0.04, "onset_of_direct_absorption_at_10_per_μm_eV": 5.05, "direct_absorption_at_589_nm_per_μm": 0, "efficiency_of_an_ideal_solar_cell_0.5_μm_thick_by_direct_absorption_percent": 0.2}, "structure": {"cell": {"a": 10.539, "b": 8.953, "c": 13.3}, "sites": [["Sr", "8e", 0.25, 0.0184, 0.25], ["Np", "8f", 0, 0.2272, 0.0932], ["P", "8d", 0.2739, 0, 0], ["P", "8f", 0, 0.1802, 0.8182], ["O", "8f", 0, 0.008, 0.8127], ["O", "8f", 0, 0.234, 0.9269], ["O", "16g", 0.116, 0.2369, 0.7587], ["O", "16g", 0.1424, 0.0821, 0.5772], ["O", "16g", 0.1911, 0.105, 0.0637]], "relaxed_in": "r²SCAN", "starting_structure": "a calculated one from the Materials Project"}, "ground_state": {"method": "r²SCAN", "program": "dft", "energy_above_hull_meV_per_atom": 0, "magnetic_order": "antiferromagnetic", "kind_of_order_is_decided_in_this_method": false}, "notes_on_the_results": {"notes": ["Every transition is moved up by 2.21 eV, which makes the least direct gap 3.85 eV, as in HSE06. The band gap in HSE06 is 3.81 eV, and without phonons nothing is absorbed between the two.", "The transition across r²SCAN's least direct gap, at a point near k = (0.25, 0.04, 0.06), is forbidden or nearly so: its Kane energy 2|p|²/m is under 0.01 eV. No transition at that point up to 3.0 eV higher has a mean Kane energy of 1 eV.", "The polarisations' onsets lie close together: their spread, from where one reaches 1 per μm to where all do, is 0.01 eV.", "Up to 11 eV, the mean ε₂, smoothed by 0.1 eV, has 5 peaks, of which the lowest in energy and the most prominent are 0.29 at 4.0 eV, 1.3 at 6.5 eV, 1.6 at 7.4 eV and 0.97 at 8.5 eV.", "The shift exceeds the gap that it corrects, so the strength of the absorption near the edge is uncertain. Where that absorption is strong, the index is uncertain too, even at long wavelengths. In a magnet one shift for all transitions is crude, and those within an ion's own shell, which colour many such crystals, are missing. With Np, spin–orbit coupling could lower the edge by anything from almost nothing to about 1.2 eV, and no value from this spectrum is corrected for that. If p, d or f levels of Np form a band edge, spin–orbit coupling mixes them, which can brighten a weak or forbidden transition, though not one that parity forbids. r²SCAN misplaces the f levels of Np, so the transitions from or to them are unreliable.", "The remaining notes are on the crystal's structure and ground state.", "The magnetic order is undecided, since the lowest states are too close to rank with confidence.", "The gap depends on the order: in r²SCAN and on the same k-points, another state, with a net moment of 1.5 μB per formula unit, has a gap that is 0.10 eV narrower.", "The ground state's band edges weren't searched for again with spin–orbit coupling, so its gap with that may be too wide."]}, "run_times": {"this_property": ["HSE06 single point with band energies, 2 runs (48 atoms, 16 k-points, bands at 5 k-points, spin-polarised): 9.2 to 12 min each on 32 vCPUs (AMD EPYC).", "PBEsol+U single point, 2 runs (48 atoms, 8 k-points, spin-polarised): 77 s to 2.0 min each on 4 vCPUs (AMD EPYC).", "PBEsol+U search for the lowest filling of the orbitals (48 atoms, 8 k-points, spin-polarised, light settings): 5.2 min on 4 vCPUs (AMD EPYC).", "r²SCAN single point with independent-particle optics, 2 runs (48 atoms, 72 k-points, spin-polarised): 4.8 min (1 k-point for the optics, 135 empty bands) and 42 min (205 empty bands, k·p interpolation between the k-points) on 16 vCPUs (AMD EPYC).", "Together these used 24 vCPU-hours."]}}